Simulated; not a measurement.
{"formula": "NdNiSi2", "space_group": "Cmcm", "property": "electron–phonon coupling and superconductivity", "method": {"name": "Harmonic phonons and their coupling to the electrons by linear response in r²SCAN, without spin–orbit coupling, and then the isotropic Eliashberg equations, with an assumed μ* of 0.13, the conventional value (arXiv:cond-mat/9604124), which we take at the phonons' root mean square energy", "program": "our DFT code", "known_error": "In our tests on 39 superconductors it gave 0.3 to 5.5 times the measured transition temperature, and typically 1.3 times, on 20 its λ was typically 1.5 times the value inferred from experiment, and a few metals that hardly superconduct, or don't, got transitions of up to 12 K, but no crystal in those tests has 4f moments."}, "notes": ["The mesh of phonons stands for a supercell 12 Å wide. The electrons' smearing of 0.4 eV, with which the phonons were calculated, can hide a weak charge-density wave. For the sums over the Fermi surface, the phonons and their coupling were interpolated onto a much denser mesh.", "The 4f moments of Nd, which would break the pairs and could remove any transition, are left out.", "In our test, V and two compounds of Ni got three to five times their measured transitions, and other crystals that are rich in V, Cr or Ni may too.", "A transition temperature of zero means that none was found down to 0.1 K.", "Our own script gets the gap at 0 K, which is Δ and not 2Δ, from the isotropic transition by Mitrović's fit, the coherence length from that gap, and the penetration depth from λ and the plasma energy, as means over directions for a crystal without defects.", "The remaining notes are on the crystal's structure and ground state.", "Nd is calculated as trivalent, with its 4f electrons held in the core, so their moment and levels are left out. Its PAW file is pslibrary's, regenerated with an added f projector that was set by agreement with VASP."], "caution": "Some of these results are doubtful; see the notes after them.", "values": {"electron_phonon_coupling_lambda": 0.39, "lambda_by_the_element_that_moves": {"Nd": 0.12, "Ni": 0.09, "Si": 0.18}, "three_lowest_branches_share_of_lambda_percent": 18, "most_strongly_coupled_share_of_the_zone_that_gives_half_of_lambda_percent": 40, "superconducting_temperature_without_4f_moments_K": 0.31, "superconducting_temperature_at_other_mu_star_without_4f_moments_K": {"0.10": 0.79, "0.16": 0}, "superconducting_temperature_anisotropic_without_4f_moments_K": 0.36, "superconducting_temperature_by_mcmillans_formula_without_4f_moments_K": 0.37, "superconducting_temperature_by_allen_and_dynes_formula_without_4f_moments_K": 0.37, "superconducting_gap_without_4f_moments_meV": 0.048, "london_penetration_depth_without_4f_moments_nm": 50, "coherence_length_without_4f_moments_nm": 1900, "sommerfeld_coefficient_with_phonon_enhancement_mJ_per_K2_per_mol_of_formula_units": 5.3, "states_of_both_spins_at_fermi_level_per_eV_per_atom": 0.41, "plasma_energy_eV": 4.7, "root_mean_square_fermi_speed_1e6_m_per_s": 0.59, "coupling_weighted_logarithmic_mean_phonon_energy_meV": 22, "coupling_weighted_root_mean_square_phonon_energy_meV": 26, "lambda_times_mean_square_phonon_energy_meV2": 270, "phonon_energy_below_which_half_of_lambda_lies_meV": 20, "highest_phonon_energy_meV": 48}, "structure": {"cell": {"a": 4.139, "b": 16.405, "c": 4.046}, "sites": [["Nd", "4c", 0, 0.1069, 0.25], ["Ni", "4c", 0, 0.3185, 0.25], ["Si", "4c", 0, 0.459, 0.25], ["Si", "4c", 0, 0.7501, 0.25]], "relaxed_in": "r²SCAN", "starting_structure": "a calculated one from the Materials Project"}, "ground_state": {"method": "r²SCAN", "program": "our DFT code", "energy_above_hull_meV_per_atom": 0, "magnetic_order_without_4f_moments": "none"}, "notes_on_the_results": {"notes": ["The anisotropic transition temperature is from equations that let the gap vary over the Fermi surface, and follow the density of states away from the Fermi level. At a quarter of that temperature, the middle 90% of the states at the Fermi level have gaps of 0.044 to 0.067 meV, a spread of 44% of their mean. With a transition under 1 K, that spread is unsure, and isn't among the values.", "With an eighth of the points on the mesh for the Fermi surface, λ comes out 1% lower, and the transition within 0.1 K. The full mesh's density of states is within 3% of the converged one. The phonons' own mesh wasn't refined. The phonons were calculated directly at none of the wavevectors that would double the primitive cell, so an instability there could be missed."]}, "run_times": {"this_property": ["Our DFT code, r²SCAN single point, 2 runs (8 atoms): 7 s (64 k-points) and 13 s (630 k-points) on 4 vCPUs (Intel Xeon 6975P-C).", "Our DFT code, r²SCAN relaxation (8 atoms, 270 k-points, 3 steps): 27 s on 4 vCPUs (Intel Xeon Platinum 8259CL).", "Our DFT code, r²SCAN DFPT electron–phonon coupling with its ground state, Boltzmann resistivity and Eliashberg equations (8 atoms, 405 k-points, 15-point q-mesh, 7,680-point fine k- and q-mesh): 21 min on 60 vCPUs (Intel Xeon).", "Together these used 21 vCPU-hours."]}}